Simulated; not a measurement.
{"formula": "Sr3La(CN2)2F5", "space_group": "Cm", "property": "Pockels effect", "method": {"name": "r²SCAN perturbation theory for χ⁽²⁾, the Raman tensors, the Born charges and the vibrations at Γ, in a clamped cell at 0 K and at low optical frequency", "program": "The DFT code, with our own scripts for combining those by Veithen, Gonze and Ghosez's formula", "known_error": "In our tests on ten bulk crystals with gaps over 1.5 eV in r²SCAN, a main entry was typically 16% from the measured one and 0.6 to 1.3 times it, but three or four times off against films of AlN and GaN, and other entries were rougher."}, "notes": ["r is in Voigt's notation, with x along a, y along b and z normal to both. Symmetry gives the entries that aren't listed, and all change sign in the inverted crystal.", "Each largest value is over all polarisations of the light and directions of the field. The field's sense, which isn't given, is the one that makes r positive, and its parts' signs follow that.", "A field E changes the refractive index n by −n³rE/2.", "The electrons' and the ions' parts are given for the six largest entries only.", "The remaining notes are on the crystal's structure and ground state.", "The gap in r²SCAN is typically 20 to 30% too narrow, by our tests."], "values": {"largest_r_pm_per_V": 4.68, "largest_n3r_pm_per_V": 23.8, "largest_n3r_over_the_permittivity_along_the_field_pm_per_V": 2.19, "of_the_largest_r": {"light_polarised": "at θ = 19° from z and φ = 0° from x", "field": "at θ = 81° from z and φ = 180° from x", "electrons_part_pm_per_V": -0.05, "ions_part_pm_per_V": 4.73, "clamped_permittivity_along_the_field": 11.0, "vibrations_that_give_most": [{"frequency_cm-1": 95, "part_pm_per_V": 5.21, "kinetic_energy": "52% on N and 28% on Sr"}]}, "of_the_largest_n3r_over_the_permittivity": {"light_polarised": "at θ = 17° from z and φ = 0° from x", "field": "at θ = 71° from z and φ = 180° from x", "refractive_index": 1.719, "r_pm_per_V": 4.62, "electrons_part_pm_per_V": 0.03, "ions_part_pm_per_V": 4.59, "clamped_permittivity_along_the_field": 10.7, "vibrations_that_give_most": [{"frequency_cm-1": 95, "part_pm_per_V": 4.71, "kinetic_energy": "52% on N and 28% on Sr"}]}, "r_pm_per_V": {"r31": -4.13, "r42": -1.98, "r62": 1.77, "r51": -1.33, "r23": -1.28, "r21": 1.11, "r11": -1.06, "r33": 0.99, "r13": -0.92, "r53": -0.05}, "electrons_parts_pm_per_V": {"r31": 0.33, "r42": -0.64, "r62": -0.76, "r51": -0.2, "r23": -0.55, "r21": -0.62}, "ions_parts_pm_per_V": {"r31": -4.46, "r42": -1.34, "r62": 2.54, "r51": -1.12, "r23": -0.73, "r21": 1.73}, "refractive_indices_for_light_polarised": {"at θ = 75° from z and φ = 180° from x": 1.659, "at θ = 15° from z and φ = 0° from x": 1.719, "along b": 1.864}}, "structure": {"cell": {"a": 6.573, "b": 11.541, "c": 6.548, "beta": 119.81}, "sites": [["Sr", "2a", 0, 0, 0], ["Sr", "4b", 0.1735, 0.3418, 0.3314], ["La", "2a", 0.3319, 0, 0.6646], ["C", "4b", 0.1861, 0.2486, 0.8235], ["N", "4b", 0.1132, 0.3363, 0.7015], ["N", "4b", 0.2604, 0.1604, 0.9427], ["F", "2a", 0.4129, 0, 0.3367], ["F", "2a", 0.6592, 0, 0.0682], ["F", "2a", 0.924, 0, 0.5884], ["F", "4b", 0.061, 0.1383, 0.336]], "relaxed_in": "r²SCAN", "starting_structure": "a calculated one from the Materials Project"}, "ground_state": {"method": "r²SCAN", "program": "dft", "energy_above_hull_meV_per_atom": 0, "magnetic_order": "none"}, "notes_on_the_results": {"notes": ["The electrons' response keeps r²SCAN's own gap, which is about 4.4 eV on its k-mesh, though a mesh can miss the band edges. The cell is clamped, as above its acoustic resonances, so the part that a piezoelectric strain adds is left out.", "An assumed error of 0.06 eV/Å² in the force constants could change the largest r by about 0.56 pm/V.", "The product n³r is largest for about the same light and field as r.", "An assumed error of 0.06 eV/Å² in the force constants could change the r in the largest n³r over the permittivity by about 0.51 pm/V."]}, "run_times": {"this_property": ["r²SCAN DFPT Raman tensors and χ⁽²⁾ with their ground state (15 atoms, 3×3×3 k-mesh, further k-points of its own for the field's response): 54 s on 16 vCPUs (AMD EPYC).", "r²SCAN DFPT Γ-point phonons, permittivity and Born charges with their ground state (15 atoms, 48 k-points, further k-points of its own for the field's response): 49 s on 16 vCPUs (Intel Xeon).", "Together these used 27 vCPU-minutes."]}}